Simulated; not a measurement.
{"series": "Se on O in InGaZnO₄", "what_changes": "the dopant's concentration, and with it the shape of its ordered array", "about": "These values are gathered from the members' own records, and the series may have further members that aren't given here. A pair of members is compared in the methods that have both. The methods disagree on it if two put it in opposite orders, each by more than any stated margin, and it's otherwise too close to tell if one is within that margin. Signs are counted likewise. A percentage is null where the mean size is within the margin. Agreement between methods doesn't show that they're right.", "quantities": [{"quantity": "free electrons for each dopant, with holes negative", "methods_and_checks": ["Plane-wave PAW calculations in VASP 6.6.1 (our patched build) of ordered supercells with the undoped lattice, on r²SCAN's structures (with rVV10 in a layered host), with no spin–orbit coupling. Our own script unfolds their bands onto the host's."], "members": [{"member": "1.56% of the O sites (7.7×10²⁰ cm⁻³)", "note": "It takes the site O 3a, beside 1 Ga and 3 Zn. Another site or form lies close, and the other methods might prefer it. In r²SCAN, TASK and LAK a band edge isn't well defined.", "r²SCAN": 0.0, "TASK": 0.0, "LAK": 0.0}, {"member": "2.78% of the O sites (1.4×10²¹ cm⁻³)", "note": "It takes the site O 3a, beside 1 Ga and 3 Zn. Another site or form lies close, and the other methods might prefer it. In HSE06, r²SCAN, TASK and LAK a band edge isn't well defined.", "HSE06": 0.0, "r²SCAN": 0.0, "TASK": 0.0, "LAK": 0.0}, {"member": "6.25% of the O sites (3.1×10²¹ cm⁻³)", "note": "It takes the site O 3a, beside 1 Ga and 3 Zn. Another site or form lies close, and the other methods might prefer it. In HSE06, r²SCAN, TASK and LAK a band edge isn't well defined.", "HSE06": 0.0, "r²SCAN": 0.0, "TASK": 0.0, "LAK": 0.0}], "agreement": {"margin": 0.15, "all methods": {"on_each_member's_sign": {"agree": 0, "disagree": 0, "too_close_to_tell": 3}, "on_each_pair's_order": {"agree": 0, "disagree": 0, "too_close_to_tell": 3}}, "TASK against r²SCAN": {"on_each_member's_sign": {"agree": 0, "disagree": 0, "too_close_to_tell": 3}, "on_each_pair's_order": {"agree": 0, "disagree": 0, "too_close_to_tell": 3}, "mean_difference": 0.0, "mean_absolute_difference_as_percent_of_the_mean_size": null, "mean_absolute_difference_in_changes_between_members_as_percent_of_their_mean_size": null}, "LAK against r²SCAN": {"on_each_member's_sign": {"agree": 0, "disagree": 0, "too_close_to_tell": 3}, "on_each_pair's_order": {"agree": 0, "disagree": 0, "too_close_to_tell": 3}, "mean_difference": 0.0, "mean_absolute_difference_as_percent_of_the_mean_size": null, "mean_absolute_difference_in_changes_between_members_as_percent_of_their_mean_size": null}, "HSE06 against r²SCAN": {"on_each_member's_sign": {"agree": 0, "disagree": 0, "too_close_to_tell": 2}, "on_each_pair's_order": {"agree": 0, "disagree": 0, "too_close_to_tell": 1}, "mean_difference": 0.0, "mean_absolute_difference_as_percent_of_the_mean_size": null, "mean_absolute_difference_in_changes_between_members_as_percent_of_their_mean_size": null}}}, {"quantity": "the gap between the cell's own filled and empty bands, at the undoped lattice, in eV", "methods_and_checks": ["Plane-wave PAW calculations in VASP 6.6.1 (our patched build) of ordered supercells with the undoped lattice, on r²SCAN's structures (with rVV10 in a layered host), with no spin–orbit coupling. Our own script unfolds their bands onto the host's. It's over the k-points that were run, and counts the dopant's own bands. It's negative where they overlap, and isn't given where the carriers are clearly free or a band is partly filled. "], "members": [{"member": "1.56% of the O sites (7.7×10²⁰ cm⁻³)", "note": "It takes the site O 3a, beside 1 Ga and 3 Zn. Another site or form lies close, and the other methods might prefer it. In r²SCAN, TASK and LAK a band edge isn't well defined.", "r²SCAN": 1.355, "TASK": 2.284, "LAK": 1.619}, {"member": "2.78% of the O sites (1.4×10²¹ cm⁻³)", "note": "It takes the site O 3a, beside 1 Ga and 3 Zn. Another site or form lies close, and the other methods might prefer it. In HSE06, r²SCAN, TASK and LAK a band edge isn't well defined.", "HSE06": 2.252, "r²SCAN": 1.315, "TASK": 2.245, "LAK": 1.59}, {"member": "6.25% of the O sites (3.1×10²¹ cm⁻³)", "note": "It takes the site O 3a, beside 1 Ga and 3 Zn. Another site or form lies close, and the other methods might prefer it. In HSE06, r²SCAN, TASK and LAK a band edge isn't well defined.", "HSE06": 2.12, "r²SCAN": 1.201, "TASK": 2.105, "LAK": 1.494}], "agreement": {"margin": 0.01, "all methods": {"on_each_member's_sign": {"agree": 3, "disagree": 0}, "on_each_pair's_order": {"agree": 3, "disagree": 0}}, "TASK against r²SCAN": {"on_each_member's_sign": {"agree": 3, "disagree": 0}, "on_each_pair's_order": {"agree": 3, "disagree": 0}, "mean_difference": 0.921, "mean_absolute_difference_as_percent_of_the_mean_size": 71.4, "mean_absolute_difference_in_changes_between_members_as_percent_of_their_mean_size": 16.9}, "LAK against r²SCAN": {"on_each_member's_sign": {"agree": 3, "disagree": 0}, "on_each_pair's_order": {"agree": 3, "disagree": 0}, "mean_difference": 0.277, "mean_absolute_difference_as_percent_of_the_mean_size": 21.5, "mean_absolute_difference_in_changes_between_members_as_percent_of_their_mean_size": 18.8}, "HSE06 against r²SCAN": {"on_each_member's_sign": {"agree": 2, "disagree": 0}, "on_each_pair's_order": {"agree": 1, "disagree": 0}, "mean_difference": 0.928, "mean_absolute_difference_as_percent_of_the_mean_size": 73.8, "mean_absolute_difference_in_changes_between_members_as_percent_of_their_mean_size": 15.8}}}, {"quantity": "the lattice's mean linear strain over the dopants' density, in Å³", "methods_and_checks": ["r²SCAN in VASP 6.6.1 (our patched build): the stress of an ordered supercell, relaxed at the undoped lattice, over the host's stiffness. Against measured lattices, for 17 dopants in Si, Ge, diamond, GaAs, GaSb and two oxides, the median error in the strain over the dopants' density was 0.25 Å³, or 9%, with every sign right, which passed our check. In those oxides, Nb's in SrTiO₃ was 1% too large, and Sn's in In₂O₃ 37% too small. It has no layered host."], "members": [{"member": "1.56% of the O sites (7.7×10²⁰ cm⁻³)", "note": "It takes the site O 3a, beside 1 Ga and 3 Zn. Another site or form lies close, and the other methods might prefer it. In r²SCAN, TASK and LAK a band edge isn't well defined.", "r²SCAN": 5.07}, {"member": "2.78% of the O sites (1.4×10²¹ cm⁻³)", "note": "It takes the site O 3a, beside 1 Ga and 3 Zn. Another site or form lies close, and the other methods might prefer it. In HSE06, r²SCAN, TASK and LAK a band edge isn't well defined.", "r²SCAN": 5.16}, {"member": "6.25% of the O sites (3.1×10²¹ cm⁻³)", "note": "It takes the site O 3a, beside 1 Ga and 3 Zn. Another site or form lies close, and the other methods might prefer it. In HSE06, r²SCAN, TASK and LAK a band edge isn't well defined.", "r²SCAN": 5.42}]}]}